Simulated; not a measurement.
{"formula": "Sr3V2S8", "space_group": "R-3m", "property": "relaxed structure and formation energy", "method": {"name": "r²SCAN", "program": "dft", "known_error": "On compounds other than oxides and halides in our tests, it missed measured formation enthalpies by 0.06 eV per atom and volumes by 1.6% on average. Its competing phases and elements may have used one too. Put on one zero, their energies agreed within 0.13 meV per atom in nine of ten, but about one magnetic run in fifty ended in another state."}, "notes": ["A learned potential took the relaxation's first steps, and DFT finished it. No distortion of lower symmetry was looked for, except any that an order of spins or orbitals brings, so the crystal may be unstable against one.", "The hull is built from a list of measured and predicted phases of these elements, in the same method. Most of those were relaxed by a learned potential and then loosely by DFT, which in a few left the potential's cell as it was.", "In our tests the cohesive energies of 22 transition metals missed by 0.4 eV per atom on average, and a compound carries its elements' errors in proportion.", "A label such as Sr1 counts that element's sites, in the structure's order.", "The formation energy is relative to fcc Sr (ferromagnetic in r²SCAN, unlike the real metal; the moments lower that metal by about 8 meV per Sr atom), bcc V and orthorhombic S₈.", "Our list of phases has no other structure of this formula, so none was compared.", "The gap in r²SCAN is typically 20 to 30% too narrow, by our tests."], "structure": {"cell": {"a": 6.613, "c": 25.103}, "sites": [["Sr", "3a", 0, 0, 0], ["Sr", "6c", 0, 0, 0.2068], ["V", "6c", 0, 0, 0.4062], ["S", "6c", 0, 0, 0.3218], ["S", "18h", 0.1597, 0.8403, 0.1039]], "relaxed_in": "r²SCAN", "before_relaxation": {"source": "a calculated one from the Open Quantum Materials Database", "space_group": "R-3m", "cell": {"a": 6.607, "c": 25.152}, "sites": [["Sr", "3a", 0, 0, 0], ["Sr", "6c", 0, 0, 0.2068], ["V", "6c", 0, 0, 0.4059], ["S", "6c", 0, 0, 0.3213], ["S", "18h", 0.1587, 0.8413, 0.104]]}}, "values": {"formation_energy_eV_per_atom": -1.576, "energy_above_hull_meV_per_atom": 51, "cohesive_energy_eV_per_atom": 4.53, "band_gap_eV": 1.22, "gap_is_direct": false, "least_direct_gap_eV": 1.44, "density_g_per_cm3": 3.25, "volume_Å3_per_atom": 24.38, "magnetic_order": "none", "dimensions_of_bonding": 3, "is_polar": false, "nearest_neighbours_Å": {"V–S": 2.12, "Sr–S": 2.89}, "neighbours": {"Sr1": "12 S (6 at 3.18 and 6 at 3.83 Å) [distorted SrS₁₂ icosahedron]", "Sr2": "10 S (1 at 2.89, 3 at 3.17 and 6 at 3.36 Å)", "V": "4 S (1 at 2.12 and 3 at 2.14 Å) [VS₄ tetrahedron]", "S1": "1 V at 2.12 Å and 4 Sr (1 at 2.89 and 3 at 3.83 Å)", "S2": "1 V at 2.14 Å and 4 Sr (1 at 3.17, 1 at 3.18 and 2 at 3.36 Å)"}, "lowest_mixture_of_other_formulas": [{"formula": "SrS", "space_group": "Fm-3m", "share_of_atoms": 0.462, "formation_energy_eV_per_atom": -2.464, "structure_is_from": "the Materials Project"}, {"formula": "VS4", "space_group": "C2/c", "share_of_atoms": 0.288, "formation_energy_eV_per_atom": -0.657, "structure_is_from": "the Materials Project"}, {"formula": "V5S8", "space_group": "C2/m", "share_of_atoms": 0.25, "formation_energy_eV_per_atom": -1.2, "structure_is_from": "the Materials Project"}], "energy_above_that_mixture_meV_per_atom": 51}, "notes_on_the_results": {"notes": ["Through its 12 S, Sr1 shares faces with 8 Sr, and edges with 6 Sr and 6 V. Through its 10 S, Sr2 shares faces with 7 Sr, edges with 3 V, and corners with 6 Sr and 4 V. Through its 4 S, V shares edges with 6 Sr, and corners with 4 Sr.", "No moments survive from a start with parallel spins.", "The band gap is indirect, from Γ to the zone-boundary point k = (0.5, 0, 0.5). The least direct gap lies at a point near k = (0.02, 0, 0.78). Here k is in the reciprocal axes of the conventional cell."]}, "run_times": {"relaxation_and_ground_state": ["The learned potential PET-OMat, first guess at the structure, which DFT may not use (13 atoms): 10 s on 4 vCPUs (AMD EPYC).", "r²SCAN single point, 2 runs (13 atoms): 14 s (36 k-points, spin-polarised) and 16 s (196 k-points) on 4 vCPUs (AMD EPYC).", "r²SCAN relaxation (13 atoms, 36 k-points, 6 steps): 13 s on 4 vCPUs (AMD EPYC).", "r²SCAN single point with band energies, 3 runs (13 atoms, 36 k-points): from 11 s (bands at 7 k-points) to 17 s (bands at 40 k-points) on 4 vCPUs (AMD EPYC), summing to 44 s.", "Together these used 6.5 vCPU-minutes."]}}